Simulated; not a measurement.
{"formula": "NaTl3Mo2O8", "space_group": "P-3m1", "property": "effective masses", "method": {"name": "r²SCAN without spin–orbit coupling or phonons, as the bare bands' conductivity masses, averaged over each edge's carriers at 300 K", "program": "The DFT code and BoltzTraP2 26.3.1", "known_error": "Without spin–orbit coupling, masses in compounds of Tl, Pb, Bi, Po or At can be far off, and in our tests on two lead chalcogenides were about four times the measured ones or more."}, "notes": ["A carrier's mass is the harmonic mean over directions.", "The distance to the next band is the least at one k-point, among the states within 0.1 eV of the edge.", "Spin–orbit coupling on its heavy atoms can change the masses markedly.", "The remaining notes are on the crystal's structure and ground state.", "In a wide-gap oxide of Ti, V, Nb, Ta, Mo or W, the gap in r²SCAN is typically 0 to 15% below the measured edge of absorption, by our tests.", "With spin–orbit coupling a gap in r²SCAN is usually too narrow, so it needn't be nearer the real one than the gap without."], "structure": {"cell": {"a": 6.076, "c": 7.774}, "sites": [["Na", "1a", 0, 0, 0], ["Tl", "1b", 0, 0, 0.5], ["Tl", "2d", "1/3", "2/3", 0.166], ["Mo", "2d", "1/3", "2/3", 0.7136], ["O", "2d", "1/3", "2/3", 0.4865], ["O", "6i", 0.175, 0.825, 0.7918]], "relaxed_in": "r²SCAN", "starting_structure": "a calculated one from the Alexandria database"}, "values": {"electron_mass_mₑ": 2.2, "electron_masses_by_direction_mₑ": {"in the ab plane": 2.1, "along c": 2.4}, "electron_density_of_states_mass_mₑ": 3.3, "effective_density_of_conduction_states_at_300_K_per_cm3": 1.5e+20, "conduction_bottom_at": "A", "distance_to_the_next_conduction_band_eV": 0.0, "hole_mass_mₑ": 1.1, "hole_masses_by_direction_mₑ": {"in the ab plane": 1.7, "along c": 0.6}, "hole_density_of_states_mass_mₑ": 1.2, "effective_density_of_valence_states_at_300_K_per_cm3": 3.1e+19, "valence_top_at": "Γ", "distance_to_the_next_valence_band_eV": 0.88}, "ground_state": {"method": "r²SCAN", "program": "dft", "energy_above_hull_meV_per_atom": 0, "magnetic_order": "none"}, "notes_on_the_results": {"notes": ["Two bands meet at the conduction bottom, to within 5 meV."]}, "run_times": {"this_property": ["r²SCAN single point with band energies (14 atoms, 36 k-points, bands at 38 k-points): 13 s on 4 vCPUs (Intel Xeon).", "r²SCAN single point with band energies, 4 runs (14 atoms, 36 k-points): from 7 s (bands at 106 k-points) to 12 s (bands at 320 k-points) on 16 vCPUs (AMD EPYC), summing to 40 s.", "BoltzTraP2, band interpolation and Boltzmann transport (14 atoms, 6 bands, 318 irreducible k-points): 4 s on 4 vCPUs (AMD EPYC).", "Together these used 12 vCPU-minutes."]}}